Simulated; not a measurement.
{"formula": "Li2TaNbIr2Al2", "space_group": "P-4m2", "property": "electric field gradients and quadrupole couplings", "method": {"name": "r²SCAN", "program": "dft", "known_error": "These runs use's own PAW data, which differ from the ground state's."}, "notes": ["The gradients are for atoms at rest. Vzz is the tensor's principal value of largest size. A coupling is the size of eQVzz/h, for the isotope's tabulated quadrupole moment Q (Stone, IAEA, INDC(NDS)-0833, 2021). A site's number counts its element's sites in the structure's order.", "Spin–orbit coupling is left out, which can move the gradients at and beside Ta and Ir. In our tests it moved some heavy elements' by next to nothing, and Bi's in Bi₂Se₃ by over half.", "The remaining notes are on the crystal's structure and ground state.", "In an intermetallic compound, boride, carbide or silicide of a transition metal, the gap in r²SCAN can be too wide as well as too narrow."], "caution": "Some of these results are doubtful; see the notes after them.", "structure": {"cell": {"a": 4.337, "c": 6.134}, "sites": [["Li", "2g", 0, 0.5, 0.2508], ["Ta", "1a", 0, 0, 0], ["Nb", "1c", 0.5, 0.5, 0.5], ["Ir", "2g", 0, 0.5, 0.7514], ["Al", "1b", 0.5, 0.5, 0], ["Al", "1d", 0, 0, 0.5]], "relaxed_in": "r²SCAN", "starting_structure": "a calculated one from the Open Quantum Materials Database"}, "values": {"sites": {"Li": {"Vzz_1e21_V_per_m2": 0.0}, "Ta": {"Vzz_1e21_V_per_m2": 0.5, "asymmetry": 0.0, "isotope": "181Ta", "quadrupole_coupling_size_MHz": 38.5, "highest_NQR_line_MHz": 8.24}, "Nb": {"Vzz_1e21_V_per_m2": -0.179, "asymmetry": 0.0, "isotope": "93Nb", "quadrupole_coupling_size_MHz": 1.39, "highest_NQR_line_MHz": 0.231}, "Ir": {"Vzz_1e21_V_per_m2": 0.78, "asymmetry": 1.0, "isotope": "191Ir", "quadrupole_coupling_size_MHz": 15.3, "highest_NQR_line_MHz": 8.83}, "Al1": {"Vzz_1e21_V_per_m2": -0.119, "asymmetry": 0.0, "isotope": "27Al", "quadrupole_coupling_size_MHz": 0.422, "highest_NQR_line_MHz": 0.127}, "Al2": {"Vzz_1e21_V_per_m2": 0.127, "asymmetry": 0.0, "isotope": "27Al", "quadrupole_coupling_size_MHz": 0.45, "highest_NQR_line_MHz": 0.135}}}, "ground_state": {"method": "r²SCAN", "program": "dft", "energy_above_hull_meV_per_atom": 0, "magnetic_order": "none"}, "notes_on_the_results": {"notes": ["By Löwdin's projections in the DFT code, Ir's d orbitals hold 7.96 electrons, and dxy + dx²−y² − (dxz + dyz)/2 − dz² is 0.00, with z along the axis of Vzz. These counts move charge from anions to cations, so they compare only between sites with like neighbours, and to about 0.03 electron. A positive imbalance makes Vzz more positive, but uneven p orbitals, which aren't counted, often outweigh it.", "At Li, Vzz is under 0.005 in size, and is counted as zero.", "The gradient at Ir is less sure than the known error says.", "Where the asymmetry is near 1, Vzz's sign and axis say little."]}, "run_times": {"this_property": ["r²SCAN single point with electric field gradients (8 atoms, 360 k-points): 21 s on 4 vCPUs (Intel Xeon).", "r²SCAN single point (8 atoms, 360 k-points): 16 s on 4 vCPUs (Intel Xeon).", "Together these used 2.5 vCPU-minutes."]}}